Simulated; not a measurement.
{"formula": "Sr3Pt4In2", "space_group": "C2/m", "property": "relaxed structure and formation energy", "method": {"name": "r²SCAN", "program": "our DFT code", "known_error": "On alloys and other crystals with few anions or none in our tests, it missed measured formation enthalpies by 0.05 eV per atom and volumes by 1.5% on average. Its competing phases and elements may have used any of our builds. Put on one zero, their energies agreed within 0.13 meV per atom in nine of ten, but about one magnetic run in fifty ended in another state."}, "notes": ["A learned potential took the relaxation's first steps, and DFT finished it. No distortion of lower symmetry was looked for, except any that an order of spins or orbitals brings, so the crystal may be unstable against one.", "The values with spin–orbit coupling rest on a further run, with no atom moved. All the others leave it out. In our tests on six compounds, our DFT code and VASP differed by 0.01 eV per atom on average in the coupling's effect on the formation energy.", "The hull is built from a list of measured and predicted phases of these elements, in the same method. Most of those were relaxed by a learned potential and then loosely by DFT, which in a few left the potential's cell as it was.", "In our tests the cohesive energies of 22 transition metals missed by 0.4 eV per atom on average, and a compound carries its elements' errors in proportion.", "The states at the Fermi level are averaged over about 0.1 eV.", "A label such as Sr1 counts that element's sites, in the structure's order.", "The formation energy is relative to fcc Sr (ferromagnetic in r²SCAN, unlike the real metal; the moments lower that metal by about 8 meV per Sr atom), fcc Pt and tetragonal In.", "Our list of phases has no other structure of this formula, so none was compared."], "structure": {"cell": {"a": 10.995, "b": 4.558, "c": 9.038, "beta": 99.98}, "sites": [["Sr", "2a", 0, 0, 0], ["Sr", "4i", 0.3777, 0, 0.617], ["Pt", "4i", 0.0866, 0, 0.6292], ["Pt", "4i", 0.2688, 0, 0.9135], ["In", "4i", 0.3162, 0, 0.2232]], "relaxed_in": "r²SCAN", "before_relaxation": {"source": "a calculated one from the Alexandria database", "space_group": "C2/m", "cell": {"a": 11.012, "b": 4.612, "c": 9.079, "beta": 99.62}, "sites": [["Sr", "2a", 0, 0, 0], ["Sr", "4i", 0.3769, 0, 0.6165], ["Pt", "4i", 0.0853, 0, 0.6292], ["Pt", "4i", 0.2691, 0, 0.9133], ["In", "4i", 0.3172, 0, 0.2235]]}}, "values": {"formation_energy_eV_per_atom": -0.854, "energy_above_hull_meV_per_atom": 49, "cohesive_energy_eV_per_atom": 4.51, "band_gap_eV": 0.0, "states_at_fermi_level_per_eV_per_atom": 0.46, "unenhanced_sommerfeld_coefficient_mJ_per_K2_per_mol_of_atoms": 1.08, "density_g_per_cm3": 9.48, "volume_Å3_per_atom": 24.78, "magnetic_order": "none", "formation_energy_with_spin_orbit_eV_per_atom": -0.818, "band_gap_with_spin_orbit_eV": 0.0, "states_at_fermi_level_with_spin_orbit_per_eV_per_atom": 0.48, "dimensions_of_bonding": 3, "is_polar": false, "nearest_neighbours_Å": {"Pt–In": 2.68, "Pt–Pt": 2.74, "Sr–Pt": 3.12}, "neighbours": {"Sr1": "8 Pt (2 at 3.19, 4 at 3.40 and 2 at 3.64 Å) and 6 In (2 at 3.70 and 4 at 3.84 Å)", "Sr2": "6 Pt (1 at 3.12, 3 at 3.22 and 2 at 3.26 Å), 4 In (1 at 3.42, 1 at 3.51 and 2 at 3.59 Å) and 3 Sr (1 at 3.70 and 2 at 3.94 Å)", "Pt1": "2 Pt at 2.74 and 2.97 Å, 2 In at 2.76 Å and 6 Sr (3 at 3.22, 2 at 3.26 and 1 at 3.64 Å)", "Pt2": "3 In (2 at 2.68 and 1 at 2.76 Å), 3 Pt (2 at 2.83 and 1 at 2.97 Å) and 4 Sr (1 at 3.12, 1 at 3.19 and 2 at 3.40 Å)", "In": "5 Pt (2 at 2.68 and 3 at 2.76 Å) and 7 Sr at 3.42 to 3.84 Å [distorted icosahedron]"}, "lowest_mixture_of_other_formulas": [{"formula": "SrPtIn", "space_group": "Pnma", "share_of_atoms": 0.667, "formation_energy_eV_per_atom": -0.882, "structure_is_from": "the Materials Project"}, {"formula": "SrPt2", "space_group": "Fd-3m", "share_of_atoms": 0.333, "formation_energy_eV_per_atom": -0.946, "structure_is_from": "the Materials Project"}], "energy_above_that_mixture_meV_per_atom": 49}, "notes_on_the_results": {"notes": ["No lower state came from starting with parallel spins."]}, "run_times": {"relaxation_and_ground_state": ["The learned potential PET-MAD, first guess at the structure, which DFT may not use (9 atoms): 14 s on 4 vCPUs (AMD EPYC).", "Our DFT code, r²SCAN single point, 2 runs (9 atoms): 14 s (160 k-points, light settings) and 17 s (50 k-points, spin-polarised) on 4 vCPUs (AMD EPYC).", "Our DFT code, r²SCAN single point, 3 runs (9 atoms): from 10 s (160 k-points, spin-polarised, light settings) to 14 s (450 k-points) on 16 vCPUs (AMD EPYC), summing to 35 s.", "Our DFT code, r²SCAN relaxation (9 atoms, 200 k-points, 5 steps): 14 s on 16 vCPUs (AMD EPYC).", "Our DFT code, r²SCAN single point with band energies (9 atoms, 200 k-points, bands at 264 k-points): 21 s on 16 vCPUs (AMD EPYC).", "Our DFT code, r²SCAN single point with density of states (9 atoms, 98 k-points, 784-point k-mesh for the density of states): 14 s on 16 vCPUs (AMD EPYC).", "Our DFT code, r²SCAN+SOC single point with density of states (9 atoms, 98 k-points, 784-point k-mesh for the density of states): 51 s on 16 vCPUs (AMD EPYC).", "Together these used 39 vCPU-minutes."]}}